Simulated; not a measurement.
{"formula": "Ba3Au4In4", "space_group": "Immm", "property": "orbital make-up of the electronic states", "method": {"name": "r²SCAN, with Löwdin's projections of the states", "program": "our DFT code", "known_error": "In our tests on 61 crystals, our DFT code and VASP agreed within 0.05 eV on a centre and 1 point on a share nine times in ten, but another choice of orbitals often changes a share by 10 to 60% of itself, and typically moves a centre by 0.1 eV, or by 0.3 for an early metal's d and 0.7 for a metal's p."}, "notes": ["Our DFT code projects the states on free atoms' orbitals, made orthogonal by Löwdin's method, and our own script averages over energy, so counts and shares are approximate.", "A shell's centre is the mean energy of the middle 80% of its filled states, over all its element's atoms, and its marks are the means around their 10% and 90% points. Its count includes its share of the bonds, so a formally empty shell has one too.", "Energies are from the Fermi level, and states are counted down to −12 eV, or −17 for Ba 5p, In 5s and In 5p. A shell may have gaps between its marks, so its centre is a mean and needn't be a level. Weight in a distant band can pull a mark far out, and the centre too.", "Densities of states are of both spins, and are converged to about 5%, except beside narrow peaks and in dips. Those at the Fermi level are averaged over about 0.1 eV, so beside a steep edge they take in its tail.", "The rest of the states lies in shells that aren't named, such as most elements' outer s, or in no orbital, as between the atoms. Most metals' empty p shells aren't projected on, so their neighbours' counts and shares take in part of that weight.", "The empty d shell of Ba is projected on for the shares, and not for the counts.", "The d shell of Ba is wide enough to take in part of the neighbours' states, so its weight at the Fermi level can be too high.", "These states are calculated without spin–orbit coupling, which would split Au 5d, Ba 5p and In 5p."], "caution": "The crystal's structure or ground state is in some doubt; see the notes after the results.", "values": {"filled_shells": {"Ba 5p": {"electrons_per_atom": 6.0, "centre_eV": -13.85, "lower_mark_eV": -14.0, "upper_mark_eV": -13.6}, "Au 5d": {"electrons_per_atom": 9.7, "centre_eV": -4.59, "lower_mark_eV": -5.4, "upper_mark_eV": -3.7}, "In 5s": {"electrons_per_atom": 1.5, "centre_eV": -5.32, "lower_mark_eV": -7.7, "upper_mark_eV": -1.6}, "In 5p": {"electrons_per_atom": 2.5, "centre_eV": -2.34, "lower_mark_eV": -6.8, "upper_mark_eV": -0.2}}, "states_at_the_fermi_level_per_eV_per_atom": 0.63, "mean_states_per_eV_per_atom_in_ranges_from_the_fermi_level": {"−1.5 to 0 eV": 0.47, "−0.3 to 0 eV": 0.62, "0 to 0.3 eV": 0.58, "0 to 1.5 eV": 0.54}, "shares_at_the_fermi_level_percent": {"In 5p": 51, "Ba 5d": 29, "Au 5d": 5, "In 5s": 3, "the rest": 12}, "states_at_the_fermi_level_per_eV_per_atom_of_its_element": {"Ba 5d": 0.66, "Au 5d": 0.085, "In 5s": 0.056, "In 5p": 0.88}}, "structure": {"cell": {"a": 4.629, "b": 4.776, "c": 28.913}, "sites": [["Ba", "2a", 0, 0, 0], ["Ba", "4j", 0.5, 0, 0.3516], ["Au", "4i", 0, 0, 0.451], ["Au", "4j", 0.5, 0, 0.1943], ["In", "4i", 0, 0, 0.2507], ["In", "4j", 0.5, 0, 0.0984]], "relaxed_in": "r²SCAN", "starting_structure": "a calculated one from the Alexandria database"}, "ground_state": {"method": "r²SCAN", "program": "our DFT code", "energy_above_hull_meV_per_atom": 24, "magnetic_order": "none"}, "notes_on_the_results": {"notes": ["Within 1.5 eV of the Fermi level the density of states, per eV and atom and averaged over about 0.1 eV, is highest (0.67) at +0.80 eV. Within 1.5 eV of the Fermi level it is lowest (0.23) at the lower end of that range.", "The remaining notes are on the crystal's structure and ground state.", "Another structure of this formula, one from Alexandria in space group Immm too but with its atoms arranged differently, lies 9 meV per atom below the crystal."]}, "run_times": {"this_property": ["Our DFT code, r²SCAN single point with density of states, 2 runs (11 atoms, 8×8×8 k-mesh, 15×15×15 k-mesh for the density of states): 92 s to 1.7 min each on 16 vCPUs (AMD EPYC).", "Of these, the runs added for the analysis of the shells (methods run: r²SCAN) used 25 vCPU-minutes.", "Of these, the runs added for the analysis of the Fermi level (methods run: r²SCAN) used 28 vCPU-minutes.", "A calculation may also rest on runs that weren't added for it."]}}